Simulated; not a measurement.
{"formula": "Mn4Te3Se", "space_group": "P-6m2", "property": "magnetic ground state among collinear orders", "method": {"name": "r²SCAN", "program": "dft", "known_error": "On insulators without a U in our tests, it told rightly whether a magnet has a net moment or is an antiferromagnet in 124 of 135, missed measured ordered moments by 0.4 μB on average, and gave an order to 9 of 22 that really have none. Its competing phases and elements may have used any of our builds. Put on one zero, their energies agreed within 0.13 meV per atom in nine of ten, but about one magnetic run in fifty ended in another state."}, "notes": ["The moments are spins alone, and a site's is that within a sphere whose radius is about 0.4 of its atom's shortest bond.", "A label such as Mn1 counts that element's sites, in the structure's order.", "The values with spin–orbit coupling rest on a further run, with no atom moved and the spins started along c. All the others leave it out.", "With spin–orbit coupling a gap in r²SCAN is usually too narrow, so it needn't be nearer the real one than the gap without."], "caution": "Some of these results are doubtful; see the notes after them.", "values": {"magnetic_order": "antiferromagnetic", "kind_of_order_is_decided_in_this_method": true, "net_moment_μB_per_formula_unit": 0.0, "site_moments_μB": {"Mn1": [4.34, -4.34], "Mn2": [4.36, -4.36]}, "with_spin_orbit": {"sizes_of_spin_moments_μB": {"Mn": 4.35}}, "without_it_on_the_same_k_points": {"sizes_of_spin_moments_μB": {"Mn": 4.35}}, "list_of_orders": [{"order": "the ground state's order (spins opposed in all of the Mn2–Mn2 pairs at 3.08 Å, all of the Mn1–Mn2 pairs at 3.43 Å, all of the Mn1–Mn1 pairs at 3.44 Å, none at 4.09 Å, all of the Mn2–Mn2 pairs at 5.12 Å, all of the Mn1–Mn2 pairs at 5.33 Å and all of the Mn1–Mn1 pairs at 5.34 Å)", "energy_meV_per_magnetic_atom": -145}, {"order": "spins opposed in none of the Mn2–Mn2 pairs at 3.08 Å, all of the Mn1–Mn2 pairs at 3.43 Å, all of the Mn1–Mn1 pairs at 3.44 Å, none at 4.09 Å, none of the Mn2–Mn2 pairs at 5.12 Å, all of the Mn1–Mn2 pairs at 5.33 Å and all of the Mn1–Mn1 pairs at 5.34 Å", "energy_meV_per_magnetic_atom": -119}, {"order": "spins opposed in all of the Mn2–Mn2 pairs at 3.08 Å, all of the Mn1–Mn2 pairs at 3.43 Å, none of the Mn1–Mn1 pairs at 3.44 Å, none at 4.09 Å, all of the Mn2–Mn2 pairs at 5.12 Å, all of the Mn1–Mn2 pairs at 5.33 Å and none of the Mn1–Mn1 pairs at 5.34 Å", "energy_meV_per_magnetic_atom": -115}, {"order": "parallel spins", "energy_meV_per_magnetic_atom": 0}]}, "structure": {"cell": {"a": 4.05, "c": 13.105}, "sites": [["Mn", "2g", 0, 0, 0.1281], ["Mn", "2g", 0, 0, 0.3849], ["Te", "1c", "1/3", "2/3", 0], ["Te", "2i", "2/3", "1/3", 0.2563], ["Se", "1d", "1/3", "2/3", 0.5]], "relaxed_in": "r²SCAN", "starting_structure": "a calculated one from the Materials Project"}, "ground_state": {"method": "r²SCAN", "program": "dft", "energy_above_hull_meV_per_atom": 62}, "notes_on_the_results": {"notes": ["By their coarse meshes of k-points, the list's energies can be several meV off.", "Spins are opposed in all of the Mn2–Mn2 pairs at 3.02 Å and in all of the Mn1–Mn1 pairs at 3.36 Å. The spins form alternating (001) layers, 3.0 to 3.4 Å apart.", "This is the lowest state found from 23 collinear starts. The list's distances and energies, per Mn, are from rougher runs with fewer k-points, on the structure relaxed from parallel spins. With the two compared states relaxed and with the full k-points, this state lies 158 meV per Mn below parallel spins. The list leaves out further states, from −104 up. In the list, the state at 0 is a metal.", "Without a U, the gap in r²SCAN of a compound with moments on an open d shell can be several times too narrow."]}}